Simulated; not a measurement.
{"step": "a step that breaks Si201–N278, Si205–N245 and H293–H294 and forms H160–Si201, N177–Si217, Si205–H293, Si213–H294 and Si217–N278, which the search gave in place of the N vacancy + H₂ → 2 H on its cations, in a cell of charge +1", "site": "a vacancy of N", "place": "5.1 Å into the amorphous Si₃N₄ from interface 1, the Ga face, (0001), of GaN under Si₃N₄", "stack": "Si₃N₄ on the polar faces of GaN", "model": "The clean cell has 292 atoms and is 11.5 × 11.5 Å in the plane. It repeats 12 Å of GaN and 11 Å of amorphous Si₃N₄, with no vacuum. In the plane the GaN has r²SCAN's lattice constant (a = 3.184 Å). The film is one small network of about 3.0 g/cm³, which stands in for the glass. 10% of its atoms are H, which its band edges and permittivity leave out. Interface 1 has 13 Ga–N bonds to the film. Interface 2 has seven N–Si bonds to the film, with three threefold N atoms left unbonded to it. Both faces' bonding was chosen by counting electrons, to fill every bond and to offset the crystal's polarisation. In r²SCAN the highest filled level, which lies mostly on N in the film, is 0.4 eV over the channel's valence edge. The cell has one twofold N atom, five fourfold N atoms and one fivefold Si atom. The cell is one of 48 networks that were annealed by switching bonds under a model of springs, with 21 H atoms on chosen sorts of site. The learned potential PET-MAD relaxed the lowest, and r²SCAN chose among eight for a low energy, a clean gap, a small field in the channel and a usual density. The cell was aged until 47 anneals and pushes with PET-MAD proposed nothing that r²SCAN put 0.01 eV lower. r²SCAN then relaxed its atoms and its period. A real interface has many local structures, and this is only one.", "method": "Plane-wave PAW DFT in our DFT code, with waves that fade out about a cutoff of 510 eV and end at 561, the one k-point (¼, ¼, ¼) and 0.01 eV of Gaussian smearing. A model of springs sketched routes for this step, with its possible partners and the sides from which they meet. PET-MAD and another learned potential followed those, and proposed 4 routes. The meta-GGA r²SCAN took a single point at each one's top, and relaxed the ends of each, with all atoms free in a fixed lattice. It ran a climbing-image nudged elastic band of five inner images on 2 of them, and the one with about the lowest top is given, with a preference for the named bonds and for low ends. The screened hybrid HSE06 then relaxed that route's ends and band again. The values in the double range-separated hybrid HISS are single points on HSE06's structures. A charge's periodic images are removed by this study's own solution of Komsa and Pasquarello's model for layered dielectrics. A band edge is the bulk's in the same functional, lined up by the potential in its layer. Every functional's start, top and end were solved with a search for lower electronic states. This is one step at one site of one model, and another mechanism can be lower. The energies have no vibrations, tunnelling or temperature.", "known_errors": "Against 10 measured activation energies of H₂'s reaction with dangling bonds and of the H's loss, with zero-point terms, HSE06 was 0.35 eV off on average (16% of their size). That missed our marks, but beat predicting no change between like cases. The others' mean misses were: HISS 0.36 eV (17%), r²SCAN 0.39 eV (18%). At the Si and Ge of a channel, its barriers counted from H₂ in the gas were on average 0.33 eV too low (21%), and its energies to free an H atom 0.48 eV too high (18%). Some of the measured barriers count from H₂ dissolved in the oxide, which could move that first error by 0.1 eV (6%) either way. Those are all in Si, SiGe, SiC or SiO₂, and no other material's, passivant's or step's energy was checked. In 162 cases drawn at random, a wider search from another seed found a top over 0.1 eV lower in r²SCAN for 11, by up to 1.05 eV (65% of its barrier). In 124 cases, VASP's r²SCAN barrier on the same structures differed by 0.01 eV on average (0.9%).", "notes": ["The path was begun for the named step, so a more direct one between these ends can be much lower.", "In HSE06 and r²SCAN the step between the relaxed ends differs from its name, as Si201–N278 also breaks, Si205–N245 also breaks, H160–Si201 also forms, N177–Si217 also forms, Si217–N278 also forms and Si217–H293 is parted at both ends.", "In HSE06 and r²SCAN the top is that of the reactants' approach, and H293–H294 breaks between later images, so no rates are given.", "In HSE06, HISS and r²SCAN the end has spin or a change of bonds elsewhere in the stack. Its energy then depends on this thin cell, so no barrier or reaction energy uses it."], "conventions": "The reaction energy is the end's less the start's. Each is this route's own local minimum, with the reactants or the products side by side, and their lowest form can lie well under it. Atoms keep their numbers in the clean stack, but for added ones and the site's own H, which follow those, and z runs across the layers. Each near atom is given in one periodic image, so a bond may cross the cell's edge. An IAO charge is an atom's charge in our DFT code's intrinsic atomic orbitals. This thin cell's gap is wider than the bulk's, so it can hold a carrier on atoms that it would leave in a thick layer.", "bonds_in_HSE06": {"broken": ["Si201–N278", "Si205–N245", "H293–H294"], "formed": ["H160–Si201", "N177–Si217", "Si205–H293", "Si213–H294", "Si217–N278"]}, "barrier_eV": {"HSE06": 0.5, "HISS": 0.58, "r²SCAN": 0.52}, "agreement_of_the_functionals": {"spread_of_the_barrier": "0.08 eV, or 16% of HSE06's barrier"}, "paths": {"HSE06": {"distance_along_it_angstrom": [0.0, 1.13, 2.24, 3.28, 4.02, 5.17, 6.22], "uncorrected_energy_eV": [0.0, 0.52, -0.29, -0.71, -0.82, -2.11, -2.98], "lengths_angstrom": {"H160–Si201": [2.16, 1.86, 1.67, 1.61, 1.58, 1.59, 1.57], "N177–Si217": [3.16, 2.81, 2.15, 1.99, 1.96, 1.97, 1.97], "Si201–N278": [1.8, 1.88, 2.09, 2.26, 2.4, 2.38, 2.47], "Si205–N245": [1.88, 1.9, 1.94, 2.62, 3.0, 3.17, 3.16], "Si205–H293": [2.44, 2.68, 2.77, 2.54, 2.09, 1.49, 1.47], "Si213–H294": [3.07, 2.46, 2.36, 2.57, 2.55, 1.64, 1.47], "Si217–N278": [3.01, 2.32, 1.78, 1.76, 1.75, 1.76, 1.75], "Si217–H293": [2.74, 3.13, 3.37, 3.14, 3.31, 3.5, 3.47], "H293–H294": [0.75, 0.75, 0.76, 0.75, 0.77, 1.54, 2.05]}}, "r²SCAN": {"distance_along_it_angstrom": [0.0, 1.11, 2.2, 3.35, 3.98, 5.06, 6.14], "uncorrected_energy_eV": [0.0, 0.54, -0.21, -0.74, -0.87, -0.93, -2.91], "lengths_angstrom": {"H160–Si201": [2.07, 1.84, 1.67, 1.6, 1.57, 1.57, 1.58], "N177–Si217": [3.17, 2.81, 2.17, 1.98, 1.96, 1.97, 1.98], "Si201–N278": [1.81, 1.89, 2.09, 2.34, 2.48, 2.48, 2.46], "Si205–N245": [1.87, 1.89, 1.94, 2.74, 3.0, 3.19, 3.16], "Si205–H293": [2.44, 2.68, 2.78, 2.49, 2.43, 1.61, 1.47], "Si213–H294": [3.09, 2.47, 2.35, 2.6, 2.64, 1.94, 1.47], "Si217–N278": [3.01, 2.3, 1.78, 1.75, 1.74, 1.74, 1.75], "Si217–H293": [2.75, 3.15, 3.36, 3.13, 2.99, 3.38, 3.48], "H293–H294": [0.74, 0.75, 0.76, 0.76, 0.76, 1.19, 2.06]}}}, "hydrogen's_vibrations_in_r²SCAN": {"moving_atoms_with_all_others_held": ["H160", "H293", "H294"], "harmonic_modes_per_cm": {"start": [401, 471, 574, 675, 704, 780, 810, 1539, 4303], "top": [389, 436, 602, 651, 750, 831, 934, 1346, 4164], "end": [837, 843, 861, 906, 1034, 1073, 1735, 2238, 2254]}, "note": "The top's unstable mode needs atoms that are held here, so it isn't among these, and the top's zero-point term keeps a mode too many.", "zero_point_energy_to_add_eV": {"barrier": {"H": -0.009, "D": -0.007}, "reverse_barrier": {"H": -0.104, "D": -0.074}, "reaction_energy": {"H": 0.095, "D": 0.067}}}, "electrons_in_HSE06": {"gap of GaN, eV": 3.21, "start": {"iao_charges": {"H293": -0.03, "H294": 0.03, "Si217": 1.06, "Si213": 1.06, "Si205": 1.43}, "localised orbitals over the valence edge of GaN": [{"eV": 0.09, "spin": "both", "filling": 1.0, "largest_shares": {"Si217": 0.1, "Si213": 0.1, "N5": 0.07, "N269": 0.06}}, {"eV": 3.94, "spin": "both", "filling": 0.0, "largest_shares": {"Si213": 0.12, "Si217": 0.08, "Si201": 0.05, "N239": 0.03}}]}, "top": {"iao_charges": {"H293": -0.05, "H294": 0.01, "Si217": 1.31, "Si213": 0.78, "Si205": 1.44}, "localised orbitals over the valence edge of GaN": [{"eV": 1.37, "spin": "both", "filling": 1.0, "largest_shares": {"Si213": 0.32, "H294": 0.09, "Si217": 0.09, "N269": 0.08}}, {"eV": 4.02, "spin": "both", "filling": 0.0, "largest_shares": {"Si217": 0.13, "Si213": 0.07, "Si201": 0.07, "H160": 0.04}}]}, "end": {"iao_charges": {"H293": -0.18, "H294": -0.16, "Si217": 1.44, "Si213": 1.25, "Si205": 1.26}}}, "ends_in_HSE06": {"start": [{"atom": "H293", "bonds_angstrom": {"H294": 0.746}}, {"atom": "H294", "bonds_angstrom": {"H293": 0.746}}, {"atom": "Si217", "bonds_angstrom": {"N289": 1.776, "N241": 1.825, "N270": 1.847}, "bond_angles_degrees": [94.9, 112.8, 116.5]}, {"atom": "Si213", "bonds_angstrom": {"N284": 1.713, "N269": 1.748, "N239": 1.822}, "bond_angles_degrees": [93.1, 106.3, 113.4]}, {"atom": "Si205", "bonds_angstrom": {"N285": 1.664, "N265": 1.808, "N269": 1.815, "N245": 1.878}, "bond_angles_degrees": [84.3, 91.1, 112.7, 118.1, 124.4, 130.3]}], "end": [{"atom": "H293", "bonds_angstrom": {"Si205": 1.473}}, {"atom": "H294", "bonds_angstrom": {"Si213": 1.472}}, {"atom": "Si217", "bonds_angstrom": {"N278": 1.746, "N270": 1.775, "N289": 1.922, "N241": 1.936, "N177": 1.974}}, {"atom": "Si213", "bonds_angstrom": {"H294": 1.472, "N284": 1.687, "N269": 1.719, "N239": 1.73}, "bond_angles_degrees": [102.4, 103.8, 108.0, 110.7, 112.1, 118.5]}, {"atom": "Si205", "bonds_angstrom": {"H293": 1.473, "N285": 1.662, "N269": 1.789, "N265": 1.813}, "bond_angles_degrees": [92.5, 99.0, 107.6, 108.4, 118.1, 130.0]}]}, "near_atoms_in_HSE06_angstrom": {"start": {"H294": [-0.17, 0.37, 0.46], "H293": [-0.67, 0.19, -0.06], "Si213": [0.93, -2.19, -0.82], "N241": [0.8, 1.48, -1.88], "N268": [1.11, 1.02, 2.11], "Si217": [1.91, 0.38, -0.94], "Si205": [-1.77, -1.99, -0.13], "N265": [-1.38, -1.61, 1.6], "H182": [-1.89, 1.81, 0.56], "N285": [-2.5, -0.72, -0.92], "Si203": [-0.82, 2.23, -1.49], "N181": [-1.36, 2.55, 0.11], "N269": [-0.66, -2.28, -1.54], "Si216": [-1.72, -0.29, 2.76], "N270": [2.98, 1.18, 0.34], "Si223": [2.04, 2.37, 1.3], "N292": [-1.72, 1.43, 2.68], "Si220": [-0.08, 1.84, 2.97], "N239": [0.61, -3.59, 0.29], "N271": [1.48, -2.44, 2.45], "N289": [3.27, -0.22, -1.91], "N177": [1.81, 3.43, -0.12], "N284": [2.18, -2.69, -1.88], "N247": [3.64, -1.61, 0.34], "Si228": [3.94, -0.02, 1.06], "Si202": [3.58, -1.83, -1.39], "H178": [2.51, 3.11, -0.79], "Si212": [3.1, -2.25, 1.91], "Si224": [-1.75, -3.11, 2.38], "N245": [-2.68, -3.46, 0.6], "Si201": [1.73, 2.39, -3.23], "N278": [3.39, 2.45, -2.54], "H160": [-0.1, 2.2, -4.36], "Si215": [3.56, 0.8, -3.22], "Si234": [0.07, -4.92, -0.65]}, "top, those over 0.1 Å from the start": {"H294": [0.0, 0.0, 0.0], "H293": [-0.6, 0.43, 0.15], "Si217": [2.24, 0.85, -1.09], "N270": [3.09, 1.3, 0.38], "H178": [2.6, 3.28, -0.71], "Si201": [1.65, 2.37, -3.36], "N278": [3.32, 2.34, -2.5], "H160": [0.08, 2.24, -4.35], "Si215": [3.57, 0.72, -3.32]}, "end, those over 0.1 Å from the start": {"H294": [1.15, -1.32, 0.09], "H293": [-0.35, 0.07, -0.09], "Si213": [0.96, -2.48, -0.8], "N241": [0.84, 1.66, -1.99], "Si217": [2.57, 1.64, -1.13], "Si205": [-1.17, -1.14, -0.23], "H182": [-1.65, 1.61, 0.58], "N285": [-2.54, -0.73, -1.07], "N181": [-1.24, 2.41, 0.11], "N269": [-0.52, -2.11, -1.59], "N270": [3.23, 1.39, 0.5], "Si223": [2.07, 2.29, 1.47], "N239": [0.67, -3.79, 0.29], "N289": [3.3, 0.01, -1.84], "N177": [1.88, 3.25, -0.23], "N284": [2.24, -2.6, -1.89], "Si202": [3.58, -1.63, -1.37], "H178": [2.69, 3.87, -0.1], "Si224": [-1.84, -3.15, 2.13], "N245": [-2.84, -3.63, 0.77], "Si201": [1.28, 2.37, -3.54], "N278": [3.47, 2.44, -2.4], "Si234": [0.07, -5.08, -0.6]}}, "other_routes_in_r²SCAN": ["Its top lies 0.00 eV over the given one's, and in it N177–Si217 also forms, Si217–N278 also forms and Si205–H293 doesn't change as named."], "in_a_second_code_eV": {"about": "r²SCAN single points on the same structures, over the start and uncorrected.", "VASP 6.6.1": {"top": 0.55, "end": -2.91}, "our DFT code": {"top": 0.54, "end": -2.91}}, "run_times": ["r²SCAN relaxation in our DFT code (292 atoms): 60 s on 16 vCPUs (AMD EPYC).", "r²SCAN single point with a search for lower states in our DFT code, 4 runs (292 to 293 atoms): 124 to 1,033 s each on 16 vCPUs (AMD EPYC, Intel Xeon).", "searches for saddles and their ends with a learned potential, and not DFT (293 atoms): 59 s on one shared H100.", "r²SCAN single point in our DFT code, 4 runs (293 atoms): 44 to 127 s each on 16 vCPUs (AMD EPYC, AMD EPYC 9755, Intel Xeon, Intel Xeon 6975P-C).", "r²SCAN relaxation of a reaction's end in our DFT code, 8 runs (293 atoms): 76 to 565 s each on 16 vCPUs (AMD EPYC, AMD EPYC 9755, Intel Xeon).", "search of the reaction's routes with the learned potential PET-MAD (293 atoms): 1,534 s on 16 vCPUs (AMD EPYC).", "r²SCAN elastic band in our DFT code, 2 runs (293 atoms): 2,166 to 3,570 s each on 16 vCPUs (Intel Xeon).", "r²SCAN relaxation of a reaction's end in our DFT code, 2 runs (293 atoms): 13 to 21 s each on one H100.", "r²SCAN elastic band in our DFT code (293 atoms): 55 s on one H100.", "HSE06 relaxation in our DFT code (292 atoms): 520 s on 16 vCPUs (AMD EPYC).", "HSE06 single point with a search for lower states in our DFT code (292 atoms): 599 s on 32 vCPUs (AMD EPYC).", "HSE06 relaxation of a reaction's end in our DFT code, 2 runs (293 atoms): 17 to 18 s each on one H100.", "HSE06 elastic band in our DFT code (293 atoms): 172 s on one H100.", "HSE06 single point with a search for lower states in our DFT code, 3 runs (293 atoms): 41 to 49 s each on one H100.", "HISS single point with a search for lower states in our DFT code, 3 runs (293 atoms): 59 to 73 s each on one H100.", "HISS single point with a search for lower states in our DFT code (292 atoms): 620 s on 32 vCPUs (AMD EPYC).", "r²SCAN displacements of hydrogen in our DFT code, 3 runs (293 atoms): 489 to 1,290 s each on 16 vCPUs (AMD EPYC 9R45, Intel Xeon)."]}